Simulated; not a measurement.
{"formula": "CuCr2O5", "space_group": "C2/c", "property": "band gap", "method": {"name": "HSE06, without phonons or spin–orbit coupling", "program": "dft", "known_error": "In our tests on 44 magnetic insulators of 3d metals, HSE06 missed the measured gap, mostly an edge of absorption, by 0.7 eV on average, and was usually too wide."}, "notes": ["The least direct gap is taken within one spin.", "HSE06's band edges were sought on its k-mesh, at points where the ground state's bands lie at or near their edges, and where its own levels pointed to a narrower gap. So a place that symmetry doesn't fix is usually taken from those bands, and is only rough.", "HSE06 can hold up moments and open a false gap in a compound that is really a metal, as many with one d electron or a mixed valence are.", "Coordinates of k are in the reciprocal axes of the conventional cell.", "The remaining notes are on the crystal's structure and ground state.", "r²SCAN binds monovalent Cu in oxides too weakly against divalent Cu and the metal, by about 0.1 eV for each Cu atom in our test against measurement. So it makes Cu₂O unstable against CuO and Cu, though the real one is stable.", "r²SCAN+U can choose the wrong magnetic order, or give one to a crystal that really has none."], "caution": "The crystal's structure or ground state is in some doubt; see the notes after the results.", "values": {"band_gap_eV": 1.67, "gap_type": "indirect", "valence_top_at": "zone-boundary point k = (0.5, 0.5, 0)", "conduction_bottom_at": "zone-boundary point k = (1, 0, 0)", "least_direct_gap_eV": 1.76, "least_direct_gap_at": "near k = (0.84, 0.05, 0.19)", "sizes_of_the_largest_moments_within_atomic_spheres_μB": {"Cr": 1.75, "Cu": 0.68, "O": 0.27}}, "structure": {"cell": {"a": 10.246, "b": 4.884, "c": 6.991, "beta": 115.08}, "sites": [["Cu", "4a", 0, 0, 0], ["Cr", "8f", 0.1861, 0.4992, 0.3743], ["O", "4e", 0, 0.3896, 0.25], ["O", "8f", 0.1348, 0.159, 0.9409], ["O", "8f", 0.1957, 0.3084, 0.6307]], "relaxed_in": "r²SCAN+U (U = 1 eV on Cr)", "starting_structure": "a calculated one from the Open Quantum Materials Database"}, "ground_state": {"method": "r²SCAN+U", "program": "dft", "energy_above_hull_meV_per_atom": 123, "band_gap_eV": 0.0, "magnetic_order": "ferrimagnetic"}, "notes_on_the_results": {"notes": ["Both edges belong to the majority spin.", "The structure was relaxed as a metal's, since r²SCAN+U leaves it no gap.", "The remaining notes are on the crystal's structure and ground state.", "The crystal comes out as a metal with its U, which suits insulators: a U favours moments, and an order of charges or orbitals that would open a gap can be missed."]}, "run_times": {"this_property": ["HSE06 single point with band energies, 3 runs (16 atoms, 100 k-points, spin-polarised): from 78 s (bands at 17 k-points) to 1.7 min (bands at 16 k-points) on 16 vCPUs (AMD EPYC), summing to 4.5 min."]}}